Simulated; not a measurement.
{"material": "amorphous SiO₂/largely crystalline HfO₂ with an oxide layer of 50% B and 50% Ca, at 10.9×10¹⁴ cations/cm²", "family": "thinner and thicker dipole layers between amorphous silica and largely crystalline hafnia", "design": {"dopant": "B", "codopant": "Ca", "share": 50, "cations": 12}, "added_cations_1e14_per_cm2": {"B": 5.44, "Ca": 5.44}, "method": "Learned potentials made this structure. NEP89 quenched the two films, and PET-MAD relaxed them, and then, with every mass set to 25 u, melted the middle of the stack at 5000 K, held it at 3200 K for 4.5 ps, cooled it to 1400 K in 9 ps and then to 100 K, and relaxed it. r²SCAN at 500 eV (PAW, Γ point, dipole correction) then relaxed it for up to 12 steps, towards 0.12 eV/Å. Atoms tagged 0 stayed where the potentials put them, and those tagged 2 moved as one body. The undoped stacks' and crystalline oxides' values were calculated beforehand in the DFT code, with the same PAW files. A threshold shift is the vacuum step of a blank, which is the same stack with a layer of HfO₂, less this stack's. The blank's layer has as many cations as this one. What HSE06 adds to the blank is taken from a blank with eight. No cell was tested for whether bonds still join the silica to the hafnia.", "check_against_measurements": "At this dose the method failed its check. With La, Al and Y, mean shifts from the blank were 0.37 V off, where predicting no shift gives 0.29, though the three came out in the measured order. From the stack with no layer, which wasn't the check's zero, they were 0.20 V off. The measured values were interpolated or scaled from other doses, and the other elements and quantities are unchecked at this one. No measured shift was compared for B. No measured shift was compared for Ca.", "limits": "There is no silicon channel, gate metal or fixed charge, and the layer was put at the interface by hand. The potentials have no explicit long-range electrostatics. PET-MAD's energies favour large dipoles more than r²SCAN's do, so it probably exaggerates differences between layers. The slab's free faces can set its gap. The melt's height is fixed by an assumed volume for each oxide, which the added thickness mostly repeats.", "note": "This is one small glass. Its step scatters from glass to glass by 0.6 to 1.2 V, depending on the layer, so only the mean of many is a prediction. A state's shares are as the DFT code divides it among the atoms, and another division would give other shares.", "zero_of_the_shifts": "The blank only adds HfO₂ to HfO₂, which should shift nothing, yet its vacuum step lies 0.41 ± 0.05 V from that of the stack with no layer, for an unknown cause. So the zero of these shifts is unsure by about that much, and those from the blank were mostly more negative than the measured ones.", "threshold_shift_of_all_cells_V": {"mean": -0.853, "standard_error": 0.074, "cells": 128, "mean_from_the_stack_with_no_layer": -0.443}, "r2SCAN": {"vacuum_step_hafnia_less_silica_eV": -0.545, "slab_gap_eV": 4.473, "highest_filled_state_shares": {"O": 0.95, "Si": 0.0, "Hf": 0.05, "Ca": 0.0, "B": 0.0}, "lowest_empty_state_shares": {"O": 0.66, "Si": 0.12, "Hf": 0.09, "Ca": 0.11, "B": 0.03}, "threshold_shift_V": -0.926, "largest_force_left_eV_per_angstrom": 0.065, "dopants": {"B": {"effective_coordination_number": 2.95, "oxygen_bond_angstrom": 1.371, "share_of_its_oxygens_on_Si": 0.12, "share_of_its_oxygens_on_Hf": 0.65}, "Ca": {"effective_coordination_number": 4.61, "oxygen_bond_angstrom": 2.331, "share_of_its_oxygens_on_Si": 0.27, "share_of_its_oxygens_on_Hf": 0.68}}, "Si_O_Si_bridges": 44, "oxygens_on_one_Si": 8, "O_O_bonds": 0}, "structure_from_the_learned_potentials": {"cell_angstrom": [10.5, 10.5, 30.0], "elements": "O O O O O Si Si O Si Si Si O Si Si O O O Si O Si Si O O Si Si Si O O O O O Si O O O O O O O O Si O O O Si O O O O O O O O Si O O O Si Si O Si Si Si O Si O Si O O O O O Hf O O O Hf O Hf O O O O O O O Hf O O O Hf Hf O O O O Hf O O O O O O Hf Hf O Hf O Hf O O Hf O O Hf Hf O O Hf O Hf O Hf O Hf O Hf O O Hf O Hf O O Hf O O O O O O O Hf Hf Ca B B Ca O O Ca O O O O O Ca B O Ca B B O O Ca O B O O O O", "tags": "101011000000111100101101001100010011001110100001010111001011010010110110211222221212112212212221212111111112222111222112211211122212121221211211111111111111111111111111111", "positions_angstrom": [[9.872, 7.504, 10.908], [6.463, 9.793, 5.432], [7.24, 3.587, 12.087], [7.145, 3.904, 5.813], [5.54, 5.532, 12.568], [9.291, 0.842, 9.171], [5.062, 9.721, 6.27], [4.737, 3.018, 6.356], [2.286, 0.317, 6.35], [1.471, 7.931, 7.619], [6.609, 5.971, 8.705], [3.157, 4.156, 8.086], [2.017, 5.626, 11.952], [9.61, 6.005, 11.469], [1.206, 8.138, 9.194], [2.974, 4.681, 12.851], [5.326, 6.929, 8.331], [5.747, 4.28, 6.548], [5.963, 9.725, 12.698], [3.699, 2.698, 7.546], [0.239, 8.749, 10.329], [4.648, 3.332, 11.318], [3.79, 0.089, 5.714], [4.522, 4.218, 12.674], [8.681, 3.822, 6.381], [6.807, 9.943, 8.699], [9.8, 9.993, 9.923], [2.437, 7.128, 12.318], [4.597, 8.189, 6.16], [6.177, 4.528, 8.099], [0.676, 4.201, 8.725], [4.062, 2.17, 10.324], [8.748, 3.639, 8.001], [8.982, 10.395, 5.493], [0.434, 5.491, 12.282], [6.74, 5.768, 10.289], [1.889, 9.407, 7.061], [8.011, 6.479, 7.984], [9.715, 2.226, 9.931], [7.666, 0.782, 9.111], [2.149, 4.09, 9.363], [4.516, 2.015, 8.765], [5.476, 1.344, 14.856], [9.978, 0.842, 7.709], [9.97, 1.032, 6.093], [5.452, 10.163, 7.809], [8.366, 7.775, 5.67], [2.484, 2.68, 10.164], [2.732, 6.909, 7.366], [1.272, 9.341, 11.425], [0.962, 0.732, 5.486], [2.873, 9.308, 13.5], [4.528, 0.788, 11.014], [2.616, 8.725, 12.039], [9.45, 2.54, 5.734], [2.49, 1.681, 7.223], [8.251, 6.027, 12.361], [7.912, 9.303, 6.011], [5.261, 9.831, 11.282], [6.288, 9.342, 10.094], [9.066, 6.73, 6.725], [7.0, 5.111, 11.769], [4.341, 6.862, 7.021], [4.889, 5.607, 6.116], [0.787, 7.956, 17.925], [9.337, 5.275, 6.043], [9.723, 3.724, 9.275], [3.992, 8.777, 11.19], [0.046, 7.358, 7.055], [2.328, 5.328, 10.39], [9.332, 4.886, 10.323], [7.828, 9.237, 7.645], [9.648, 9.395, 23.028], [9.094, 5.914, 20.934], [8.921, 3.971, 18.811], [0.261, 0.645, 22.748], [6.98, 7.645, 24.119], [5.829, 2.395, 24.558], [4.389, 2.393, 23.039], [3.02, 9.387, 24.501], [4.073, 0.575, 18.91], [0.576, 5.896, 24.564], [1.536, 2.393, 20.594], [5.829, 5.898, 24.558], [6.438, 5.488, 19.892], [6.878, 2.471, 20.561], [6.981, 4.146, 24.124], [3.019, 5.89, 24.512], [4.252, 9.318, 20.853], [0.262, 4.144, 22.752], [9.646, 2.396, 23.031], [2.779, 7.689, 20.416], [2.983, 0.644, 22.553], [5.509, 4.143, 22.742], [3.02, 2.386, 24.517], [9.452, 0.747, 18.814], [9.647, 5.896, 23.027], [5.345, 8.912, 17.301], [0.577, 2.393, 24.568], [1.774, 6.016, 20.648], [4.088, 2.3, 20.932], [7.071, 9.312, 20.762], [3.399, 2.297, 15.511], [4.258, 7.212, 16.958], [1.729, 8.667, 15.102], [8.179, 2.893, 15.305], [7.459, 7.906, 16.636], [5.51, 7.642, 22.733], [4.392, 5.891, 23.038], [2.986, 7.631, 22.552], [8.268, 2.399, 24.496], [8.67, 7.81, 20.287], [5.916, 7.094, 15.618], [4.281, 5.757, 20.912], [1.729, 7.641, 24.138], [1.727, 4.14, 24.144], [8.237, 4.145, 22.539], [10.16, 2.854, 16.758], [2.536, 4.212, 20.378], [8.236, 0.649, 22.539], [6.977, 0.646, 24.122], [1.233, 4.176, 18.774], [2.631, 0.634, 20.409], [8.268, 9.396, 24.489], [7.967, 4.25, 20.475], [9.379, 2.423, 20.881], [8.124, 0.609, 20.435], [2.984, 4.133, 22.56], [0.578, 9.393, 24.565], [4.394, 9.392, 23.03], [6.624, 0.554, 18.942], [1.729, 0.641, 24.14], [1.236, 0.999, 18.484], [0.265, 7.646, 22.744], [5.338, 2.154, 19.364], [5.829, 9.395, 24.552], [8.269, 5.899, 24.491], [1.724, 9.371, 20.412], [8.239, 7.643, 22.536], [9.526, 9.5, 20.888], [4.819, 7.209, 19.239], [5.507, 0.645, 22.737], [0.001, 2.679, 19.134], [5.676, 9.283, 19.358], [7.112, 1.816, 13.446], [5.256, 6.111, 20.014], [4.548, 2.323, 14.817], [6.78, 4.625, 15.866], [9.62, 0.984, 15.462], [4.662, 5.238, 17.052], [4.465, 0.393, 16.577], [0.2, 9.476, 17.8], [8.281, 6.175, 16.502], [7.463, 8.085, 18.646], [10.474, 9.516, 14.601], [8.341, 9.433, 15.707], [4.978, 7.81, 13.649], [4.721, 4.111, 17.782], [2.406, 7.728, 18.294], [10.137, 5.304, 17.374], [9.443, 10.096, 15.26], [0.136, 0.16, 18.418], [3.981, 3.854, 18.905], [10.217, 7.25, 18.909], [1.435, 1.5, 16.072], [0.706, 7.343, 16.427], [9.222, 2.298, 15.897], [3.283, 7.332, 15.306], [5.686, 3.153, 17.541], [2.461, 10.004, 16.2], [4.978, 3.47, 14.04]]}, "structure_after_r2SCAN": {"cell_angstrom": [10.5, 10.5, 30.0], "elements": "O O O O O Si Si O Si Si Si O Si Si O O O Si O Si Si O O Si Si Si O O O O O Si O O O O O O O O Si O O O Si O O O O O O O O Si O O O Si Si O Si Si Si O Si O Si O O O O O Hf O O O Hf O Hf O O O O O O O Hf O O O Hf Hf O O O O Hf O O O O O O Hf Hf O Hf O Hf O O Hf O O Hf Hf O O Hf O Hf O Hf O Hf O Hf O O Hf O Hf O O Hf O O O O O O O Hf Hf Ca B B Ca O O Ca O O O O O Ca B O Ca B B O O Ca O B O O O O", "tags": "101011000000111100101101001100010011001110100001010111001011010010110110211222221212112212212221212111111112222111222112211211122212121221211211111111111111111111111111111", "positions_angstrom": [[9.905, 7.505, 10.923], [6.463, 9.793, 5.432], [7.266, 3.618, 12.055], [7.145, 3.904, 5.813], [5.563, 5.564, 12.54], [9.289, 0.843, 9.17], [5.062, 9.721, 6.27], [4.737, 3.018, 6.356], [2.286, 0.317, 6.35], [1.471, 7.931, 7.619], [6.609, 5.971, 8.705], [3.157, 4.156, 8.086], [2.037, 5.633, 11.941], [9.636, 6.004, 11.475], [1.205, 8.148, 9.189], [3.005, 4.701, 12.846], [5.326, 6.929, 8.331], [5.747, 4.28, 6.548], [5.941, 9.68, 12.675], [3.699, 2.698, 7.546], [0.25, 8.759, 10.334], [4.654, 3.359, 11.293], [3.79, 0.089, 5.714], [4.558, 4.244, 12.653], [8.681, 3.822, 6.381], [6.807, 9.943, 8.699], [9.793, 9.993, 9.924], [2.426, 7.143, 12.288], [4.597, 8.189, 6.16], [6.177, 4.528, 8.099], [0.676, 4.201, 8.725], [4.072, 2.175, 10.326], [8.748, 3.639, 8.001], [8.982, 10.395, 5.493], [0.456, 5.465, 12.282], [6.761, 5.799, 10.284], [1.889, 9.407, 7.061], [8.011, 6.479, 7.984], [9.722, 2.227, 9.928], [7.666, 0.79, 9.094], [2.151, 4.085, 9.363], [4.516, 2.015, 8.765], [5.572, 1.403, 14.837], [9.978, 0.842, 7.709], [9.97, 1.032, 6.093], [5.452, 10.163, 7.809], [8.366, 7.775, 5.67], [2.488, 2.677, 10.163], [2.732, 6.909, 7.366], [1.285, 9.366, 11.415], [0.962, 0.732, 5.486], [2.95, 9.324, 13.444], [4.536, 0.796, 11.012], [2.639, 8.732, 12.001], [9.45, 2.54, 5.734], [2.49, 1.681, 7.223], [8.276, 6.045, 12.364], [7.912, 9.303, 6.011], [5.25, 9.824, 11.263], [6.304, 9.343, 10.091], [9.066, 6.73, 6.725], [7.023, 5.144, 11.761], [4.341, 6.862, 7.021], [4.889, 5.607, 6.116], [0.975, 8.066, 17.926], [9.337, 5.275, 6.043], [9.724, 3.726, 9.275], [3.973, 8.793, 11.092], [0.046, 7.358, 7.055], [2.336, 5.327, 10.38], [9.341, 4.892, 10.322], [7.828, 9.237, 7.645], [9.869, 9.496, 23.021], [9.286, 6.015, 20.924], [9.126, 4.073, 18.808], [0.482, 0.747, 22.742], [7.2, 7.746, 24.112], [6.049, 2.496, 24.552], [4.61, 2.494, 23.032], [3.241, 9.488, 24.494], [4.275, 0.677, 18.905], [0.797, 5.997, 24.558], [1.74, 2.486, 20.583], [6.05, 6.0, 24.552], [6.626, 5.56, 19.845], [7.08, 2.577, 20.536], [7.201, 4.247, 24.118], [3.24, 5.991, 24.506], [4.468, 9.411, 20.846], [0.482, 4.245, 22.745], [9.866, 2.497, 23.024], [2.986, 7.794, 20.42], [3.204, 0.745, 22.547], [5.729, 4.244, 22.736], [3.24, 2.487, 24.51], [9.644, 0.84, 18.811], [9.868, 5.997, 23.02], [5.53, 9.002, 17.283], [0.797, 2.494, 24.561], [1.981, 6.125, 20.646], [4.303, 2.392, 20.923], [7.276, 9.417, 20.759], [3.527, 2.391, 15.54], [4.412, 7.301, 16.97], [1.856, 8.758, 15.098], [8.292, 3.024, 15.308], [7.604, 8.026, 16.635], [5.731, 7.743, 22.726], [4.612, 5.993, 23.031], [3.207, 7.732, 22.546], [8.488, 2.5, 24.49], [8.875, 7.916, 20.287], [6.071, 7.15, 15.628], [4.491, 5.861, 20.905], [1.949, 7.742, 24.131], [1.947, 4.242, 24.137], [8.457, 4.246, 22.533], [10.304, 2.961, 16.716], [2.731, 4.319, 20.384], [8.457, 0.751, 22.532], [7.198, 0.747, 24.115], [1.423, 4.287, 18.773], [2.851, 0.74, 20.421], [8.488, 9.497, 24.482], [8.173, 4.354, 20.473], [9.584, 2.53, 20.874], [8.327, 0.717, 20.429], [3.204, 4.234, 22.553], [0.798, 9.494, 24.559], [4.614, 9.493, 23.024], [6.823, 0.652, 18.947], [1.949, 0.742, 24.133], [1.42, 1.117, 18.428], [0.485, 7.747, 22.737], [5.538, 2.26, 19.347], [6.049, 9.496, 24.545], [8.489, 6.0, 24.484], [1.941, 9.484, 20.403], [8.459, 7.744, 22.53], [9.734, 9.6, 20.875], [5.011, 7.289, 19.209], [5.727, 0.746, 22.73], [0.205, 2.781, 19.135], [5.893, 9.381, 19.353], [7.242, 1.936, 13.521], [5.448, 6.193, 19.982], [4.651, 2.389, 14.815], [6.928, 4.771, 15.918], [9.723, 1.104, 15.408], [4.765, 5.318, 17.026], [4.598, 0.477, 16.592], [0.387, 9.58, 17.781], [8.443, 6.306, 16.523], [7.653, 8.19, 18.64], [10.608, 9.622, 14.592], [8.47, 9.548, 15.68], [5.062, 7.839, 13.683], [4.858, 4.196, 17.761], [2.596, 7.842, 18.28], [10.314, 5.41, 17.376], [9.573, 10.212, 15.236], [0.329, 0.268, 18.397], [4.158, 3.951, 18.909], [10.42, 7.363, 18.918], [1.55, 1.604, 16.028], [0.868, 7.442, 16.432], [9.351, 2.419, 15.871], [3.432, 7.445, 15.32], [5.825, 3.243, 17.5], [2.601, 10.113, 16.149], [5.055, 3.513, 14.006]]}, "run_times": ["melt and quench of 2 cells with the learned potential PET-MAD, 64 runs (171 atoms): 2,069 to 6,524 s each on 4 vCPUs (AMD EPYC, Intel Xeon).", "r²SCAN relaxation, 128 runs (171 atoms): 123 to 849 s each on 16 vCPUs (AMD EPYC, Intel Xeon).", "HSE06 single point, 4 runs (171 atoms): 473 to 707 s each on 16 vCPUs (AMD EPYC)."]}